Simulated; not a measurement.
{"material": "amorphous SiO₂/largely crystalline HfO₂ with an oxide layer of 75% P and 25% Al", "family": "dipole layers between amorphous silica and largely crystalline hafnia", "design": {"dopant": "P", "codopant": "Al", "share": 25}, "added_cations_1e14_per_cm2": {"Al": 1.81, "P": 5.44}, "method": "Learned potentials made this structure. NEP89 quenched the two films, and PET-MAD relaxed them, and then, with every mass set to 25 u, melted the middle of the stack at 5000 K, held it at 3200 K for 4.5 ps, cooled it to 1400 K in 9 ps and then to 100 K, and relaxed it. r²SCAN at 500 eV (PAW, Γ point, dipole correction) then relaxed it for up to 12 steps, towards 0.12 eV/Å. Atoms tagged 0 stayed where the potentials put them, and those tagged 2 moved as one body. The undoped stacks' and crystalline oxides' values were calculated beforehand in the DFT code, with the same PAW files. A threshold shift is the vacuum step of a blank, which is the same stack with a layer of HfO₂, less this stack's. In trials with P alone, no chain of bonds joined the silica to the hafnia in 3 of 16 cells. The shift of such a cell is that of two separate faces with the oxide between them, and not of a bonded gate stack.", "check_against_measurements": "This method missed its check: for six elements, differences between mean shifts were 0.32 V off, where 0.25 was allowed and predicting no change gives 0.44. That supports a large change's direction, and not its size. The other quantities are unchecked. Measured with Al alone, in other stacks: +40 mV for each 10¹⁴/cm² (Suarez-Segovia et al., IEEE Electron Device Letters), and +0.12 V for 0.56 nm of its oxide (Zheng et al., IEEE Transactions on Electron Devices, 2022). No measured shift was compared for P.", "limits": "There is no silicon channel, gate metal or fixed charge, and the layer was put at the interface by hand. The potentials have no explicit long-range electrostatics. PET-MAD's energies favour large dipoles more than r²SCAN's do, so it probably exaggerates differences between layers. The slab's free faces can set its gap. The melt's height is fixed by an assumed volume for each oxide, which the added thickness mostly repeats.", "note": "This is one small glass. Its step scatters from glass to glass by 0.6 to 1.2 V, depending on the layer, so only the mean of many is a prediction. A state's shares are as the DFT code divides it among the atoms, and another division would give other shares.", "zero_of_the_shifts": "The blank only adds HfO₂ to HfO₂, which should shift nothing, yet its vacuum step lies 0.26 ± 0.05 V from that of the stack with no layer, for an unknown cause. So the zero of these shifts is unsure by about that much, and those from the blank were mostly more negative than the measured ones.", "threshold_shift_of_all_cells_V": {"mean": -0.291, "standard_error": 0.093, "cells": 126, "mean_from_the_stack_with_no_layer": -0.027}, "r2SCAN": {"vacuum_step_hafnia_less_silica_eV": -1.855, "slab_gap_eV": 3.816, "highest_filled_state_shares": {"O": 0.95, "Si": 0.0, "Hf": 0.0, "P": 0.04, "Al": 0.0}, "lowest_empty_state_shares": {"O": 0.43, "Si": 0.0, "Hf": 0.57, "P": 0.01, "Al": 0.0}, "threshold_shift_V": -0.089, "largest_force_left_eV_per_angstrom": 0.106, "dopants": {"Al": {"effective_coordination_number": 4.18, "oxygen_bond_angstrom": 1.791, "share_of_its_oxygens_on_Si": 0.33, "share_of_its_oxygens_on_Hf": 0.0}, "P": {"effective_coordination_number": 3.91, "oxygen_bond_angstrom": 1.537, "share_of_its_oxygens_on_Si": 0.09, "share_of_its_oxygens_on_Hf": 0.5}}, "Si_O_Si_bridges": 46, "oxygens_on_one_Si": 4, "O_O_bonds": 0}, "structure_from_the_learned_potentials": {"cell_angstrom": [10.5, 10.5, 30.0], "elements": "O O O O O Si Si O Si Si Si Si O O O O O O Si O O O Si O Si Si O Si Si O O O O O O Si O O O O Si O O O O Si Si Si O O O Si Si Si O O O O O O O Si O O O Si O O Si Si O O Hf Hf O Hf Hf O Hf O O O O O Hf O O O O Hf O O Hf Hf Hf Hf Hf O Hf O O Hf Hf O O O O O O O O Hf O O Hf O Hf O O O O O Hf O O Hf O O O O O Hf O O O O Hf O Hf O O O Hf O P O O O O O P O P P P O O P O O O O O O O O O O Al Al", "tags": "11100010101011010011110001001100010111001110101101010011110111000111000021212112221112111112212111112221211122222222222121111112212221112112122211111111111111111111111111", "positions_angstrom": [[7.49, 0.72, 9.895], [1.17, 7.937, 9.647], [9.591, 9.018, 13.444], [3.056, 2.138, 5.345], [9.836, 2.84, 7.637], [6.588, 8.017, 8.594], [9.454, 6.167, 12.235], [6.633, 6.939, 7.39], [2.744, 8.255, 9.364], [5.746, 5.693, 6.902], [5.595, 3.549, 11.417], [9.728, 3.36, 6.083], [9.326, 9.528, 10.627], [3.528, 2.768, 16.478], [7.892, 8.933, 8.44], [2.572, 0.408, 11.23], [4.562, 0.267, 6.512], [6.863, 2.815, 7.578], [6.564, 6.616, 11.528], [1.67, 2.815, 11.61], [6.562, 2.365, 11.976], [6.489, 7.321, 10.063], [1.737, 2.535, 6.178], [1.404, 1.349, 7.254], [3.181, 6.99, 6.758], [0.765, 6.387, 9.962], [0.522, 5.616, 8.587], [4.098, 9.515, 7.379], [9.346, 10.043, 12.222], [4.013, 9.51, 13.019], [2.936, 9.624, 8.53], [5.341, 8.984, 8.268], [10.031, 4.957, 6.208], [0.067, 0.666, 12.184], [1.696, 6.51, 6.356], [1.21, 1.316, 11.216], [3.607, 8.55, 10.703], [3.008, 7.144, 13.342], [3.284, 7.019, 8.392], [5.412, 4.876, 8.263], [3.871, 9.985, 11.48], [0.592, 1.518, 9.735], [6.306, 5.013, 11.408], [1.871, 3.975, 6.947], [4.174, 3.667, 12.173], [6.883, 3.196, 5.983], [1.896, 6.212, 12.649], [2.677, 3.377, 12.749], [3.531, 8.483, 6.256], [2.036, 4.766, 13.312], [0.426, 2.668, 5.222], [4.385, 8.004, 13.437], [5.512, 3.273, 8.378], [0.095, 1.511, 8.21], [9.87, 6.026, 10.698], [8.028, 6.918, 12.204], [1.959, 5.99, 11.027], [0.361, 6.857, 12.912], [6.562, 4.777, 5.853], [5.302, 0.176, 11.159], [7.83, 0.163, 12.407], [8.574, 10.142, 9.29], [9.449, 0.382, 8.112], [4.343, 6.039, 6.178], [8.344, 2.953, 5.375], [6.78, 0.86, 11.371], [5.345, 2.962, 9.921], [5.493, 7.286, 12.53], [0.892, 5.282, 7.048], [4.426, 1.811, 6.136], [4.299, 2.592, 7.559], [5.72, 2.302, 5.288], [7.353, 1.796, 24.347], [0.285, 2.624, 20.661], [2.1, 0.653, 24.767], [0.282, 8.161, 20.657], [3.852, 1.803, 24.347], [5.598, 9.343, 21.046], [8.835, 0.63, 18.795], [2.097, 5.906, 24.775], [0.35, 3.056, 22.768], [9.1, 8.346, 24.716], [9.199, 6.878, 20.585], [0.288, 1.126, 19.165], [3.906, 2.831, 20.713], [5.605, 0.652, 24.77], [5.556, 1.569, 20.916], [6.239, 6.898, 20.238], [2.222, 1.673, 20.573], [7.216, 3.006, 20.568], [8.936, 1.71, 20.574], [0.348, 5.581, 22.96], [3.848, 7.056, 24.345], [1.954, 10.459, 19.269], [9.101, 9.714, 23.238], [5.855, 5.964, 18.588], [7.508, 8.307, 20.675], [5.496, 4.139, 21.053], [9.176, 5.254, 19.235], [9.231, 9.466, 21.163], [9.098, 5.904, 24.778], [0.35, 1.799, 24.348], [5.602, 9.717, 23.242], [7.311, 4.553, 19.148], [5.6, 5.908, 24.774], [2.01, 9.584, 21.196], [5.42, 7.337, 17.184], [2.38, 4.252, 21.171], [7.353, 0.331, 22.95], [5.6, 3.094, 24.722], [9.101, 3.091, 24.73], [2.099, 9.72, 23.238], [2.097, 8.347, 24.71], [0.349, 8.307, 22.758], [7.351, 7.053, 24.347], [0.349, 0.334, 22.952], [9.1, 4.463, 23.255], [7.36, 3.054, 22.769], [5.596, 8.349, 24.716], [3.878, 9.832, 19.251], [3.851, 8.308, 22.758], [0.042, 6.641, 18.185], [2.11, 5.51, 19.657], [3.891, 6.48, 19.328], [9.425, 8.259, 16.343], [5.677, 0.273, 19.366], [2.701, 0.186, 15.342], [7.355, 8.303, 22.76], [3.849, 5.58, 22.962], [5.205, 4.236, 17.596], [3.854, 0.334, 22.954], [5.6, 4.468, 23.252], [2.102, 3.094, 24.722], [7.127, 1.722, 18.882], [9.022, 4.146, 21.064], [5.468, 9.848, 16.937], [0.348, 7.055, 24.344], [1.913, 6.855, 21.089], [3.591, 8.199, 20.551], [9.099, 0.648, 24.768], [7.359, 9.685, 19.166], [7.352, 5.58, 22.961], [2.097, 4.467, 23.251], [3.852, 3.056, 22.765], [4.115, 3.211, 17.779], [9.519, 3.488, 15.125], [0.869, 2.489, 16.351], [9.137, 1.58, 16.937], [9.719, 8.931, 18.697], [9.548, 3.966, 17.532], [4.899, 8.564, 16.446], [5.042, 8.191, 14.936], [9.89, 2.869, 16.554], [2.125, 9.499, 16.093], [9.47, 7.714, 17.752], [7.528, 5.089, 15.078], [8.162, 6.922, 18.128], [8.931, 4.943, 14.691], [3.3, 8.554, 16.625], [1.786, 8.411, 19.232], [9.21, 4.806, 13.109], [1.282, 8.587, 15.228], [4.454, 1.962, 18.64], [1.441, 10.115, 17.298], [9.876, 6.099, 15.098], [3.119, 3.86, 18.792], [0.485, 4.28, 19.517], [2.692, 2.341, 13.927], [10.193, 7.919, 14.717], [2.328, 1.922, 15.512]]}, "structure_after_r2SCAN": {"cell_angstrom": [10.5, 10.5, 30.0], "elements": "O O O O O Si Si O Si Si Si Si O O O O O O Si O O O Si O Si Si O Si Si O O O O O O Si O O O O Si O O O O Si Si Si O O O Si Si Si O O O O O O O Si O O O Si O O Si Si O O Hf Hf O Hf Hf O Hf O O O O O Hf O O O O Hf O O Hf Hf Hf Hf Hf O Hf O O Hf Hf O O O O O O O O Hf O O Hf O Hf O O O O O Hf O O Hf O O O O O Hf O O O O Hf O Hf O O O Hf O P O O O O O P O P P P O O P O O O O O O O O O O Al Al", "tags": "11100010101011010011110001001100010111001110101101010011110111000111000021212112221112111112212111112221211122222222222121111112212221112112122211111111111111111111111111", "positions_angstrom": [[7.464, 0.726, 9.87], [1.166, 7.943, 9.646], [9.473, 8.924, 13.348], [3.056, 2.138, 5.345], [9.836, 2.84, 7.637], [6.588, 8.017, 8.594], [9.331, 6.043, 12.14], [6.633, 6.939, 7.39], [2.738, 8.255, 9.354], [5.746, 5.693, 6.902], [5.543, 3.516, 11.407], [9.728, 3.36, 6.083], [9.309, 9.532, 10.594], [3.001, 2.358, 16.423], [7.892, 8.933, 8.44], [2.549, 0.422, 11.229], [4.562, 0.267, 6.512], [6.863, 2.815, 7.578], [6.469, 6.58, 11.507], [1.586, 2.829, 11.588], [6.544, 2.361, 11.959], [6.457, 7.332, 10.065], [1.737, 2.535, 6.178], [1.404, 1.349, 7.254], [3.181, 6.99, 6.758], [0.715, 6.409, 9.949], [0.522, 5.616, 8.587], [4.098, 9.515, 7.379], [9.3, 10.019, 12.184], [3.99, 9.498, 13.003], [2.936, 9.624, 8.53], [5.341, 8.984, 8.268], [10.031, 4.957, 6.208], [0.042, 0.629, 12.195], [1.696, 6.51, 6.356], [1.172, 1.306, 11.219], [3.582, 8.552, 10.7], [2.845, 7.178, 13.314], [3.284, 7.019, 8.392], [5.412, 4.876, 8.263], [3.844, 9.991, 11.468], [0.564, 1.5, 9.739], [6.208, 4.993, 11.334], [1.871, 3.975, 6.947], [4.121, 3.588, 12.163], [6.883, 3.196, 5.983], [1.776, 6.152, 12.68], [2.624, 3.329, 12.733], [3.531, 8.483, 6.256], [2.039, 4.726, 13.346], [0.426, 2.668, 5.222], [4.267, 7.964, 13.382], [5.512, 3.273, 8.378], [0.095, 1.511, 8.21], [9.774, 6.119, 10.616], [7.929, 6.835, 12.212], [1.834, 5.954, 11.061], [0.191, 6.658, 12.968], [6.562, 4.777, 5.853], [5.274, 0.175, 11.142], [7.796, 0.158, 12.375], [8.557, 10.154, 9.271], [9.449, 0.382, 8.112], [4.343, 6.039, 6.178], [8.344, 2.953, 5.375], [6.752, 0.861, 11.344], [5.312, 2.931, 9.91], [5.372, 7.226, 12.495], [0.892, 5.282, 7.048], [4.426, 1.811, 6.136], [4.299, 2.592, 7.559], [5.72, 2.302, 5.288], [6.901, 1.522, 24.164], [-0.14, 2.386, 20.467], [1.648, 0.379, 24.584], [-0.16, 7.906, 20.467], [3.401, 1.529, 24.164], [5.151, 9.052, 20.852], [8.413, 0.394, 18.593], [1.645, 5.632, 24.592], [-0.102, 2.782, 22.585], [8.648, 8.072, 24.533], [8.766, 6.62, 20.375], [-0.143, 0.909, 18.957], [3.481, 2.543, 20.544], [5.153, 0.378, 24.587], [5.137, 1.3, 20.76], [5.839, 6.589, 20.095], [1.78, 1.413, 20.404], [6.78, 2.741, 20.372], [8.513, 1.466, 20.376], [-0.104, 5.308, 22.777], [3.396, 6.782, 24.162], [1.518, 10.225, 19.095], [8.649, 9.44, 23.055], [5.38, 5.699, 18.462], [7.075, 8.036, 20.492], [5.035, 3.888, 20.837], [8.721, 5.006, 19.013], [8.791, 9.197, 20.98], [8.646, 5.63, 24.595], [-0.102, 1.525, 24.165], [5.15, 9.443, 23.059], [6.856, 4.287, 18.929], [5.148, 5.634, 24.591], [1.549, 9.318, 21.015], [4.984, 7.21, 17.168], [1.902, 3.966, 20.997], [6.901, 0.057, 22.767], [5.148, 2.821, 24.539], [8.649, 2.817, 24.547], [1.648, 9.446, 23.055], [1.645, 8.073, 24.528], [-0.103, 8.034, 22.575], [6.899, 6.779, 24.164], [-0.103, 0.06, 22.769], [8.648, 4.189, 23.072], [6.908, 2.78, 22.586], [5.144, 8.075, 24.534], [3.43, 9.612, 19.108], [3.399, 8.034, 22.576], [-0.426, 6.406, 17.957], [1.671, 5.232, 19.505], [3.447, 6.22, 19.192], [8.946, 8.032, 16.15], [5.256, 0.004, 19.175], [2.079, -0.083, 14.971], [6.903, 8.029, 22.577], [3.397, 5.307, 22.779], [4.669, 4.026, 17.353], [3.402, 0.06, 22.771], [5.148, 4.195, 23.069], [1.65, 2.82, 24.539], [6.707, 1.47, 18.698], [8.569, 3.898, 20.858], [5.107, 9.719, 16.932], [-0.104, 6.781, 24.161], [1.462, 6.601, 20.908], [3.128, 7.956, 20.376], [8.647, 0.374, 24.585], [6.948, 9.446, 19.02], [6.9, 5.306, 22.778], [1.645, 4.193, 23.068], [3.4, 2.782, 22.582], [3.648, 2.946, 17.625], [8.933, 3.251, 14.878], [0.371, 2.299, 15.991], [8.691, 1.351, 16.712], [9.291, 8.705, 18.491], [9.108, 3.739, 17.285], [4.571, 8.44, 16.377], [4.906, 8.101, 14.901], [9.4, 2.648, 16.282], [1.702, 9.27, 15.892], [9.008, 7.487, 17.558], [6.966, 4.76, 14.347], [7.696, 6.712, 17.95], [8.424, 4.677, 14.294], [2.978, 8.451, 16.382], [1.343, 8.174, 19.035], [9.048, 4.569, 12.8], [0.876, 8.193, 15.248], [4.101, 1.768, 18.525], [1.119, 9.964, 17.11], [9.214, 5.88, 14.863], [2.652, 3.584, 18.64], [0.029, 4.048, 19.313], [2.574, 2.23, 13.853], [9.797, 7.678, 14.574], [1.867, 1.67, 15.278]]}, "run_times": ["melt and quench of 2 cells with the learned potential PET-MAD, 64 runs (170 atoms): 2,314 to 6,516 s each on 4 vCPUs (AMD EPYC, Intel Xeon).", "r²SCAN relaxation, 128 runs (170 atoms): 113 to 1,440 s each on 16 vCPUs (AMD EPYC, Intel Xeon).", "HSE06 single point, 3 runs (170 atoms): 576 to 967 s each on 16 vCPUs (AMD EPYC, Intel Xeon)."]}